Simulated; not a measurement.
{"formula": "NaEuAsS4", "space_group": "Ama2", "property": "dielectric response", "method": {"name": "PBEsol+U (U = 8.8 eV on Eu) perturbation theory, at 0 K, in its magnetic order", "program": "dft", "known_error": "In our tests of PBEsol on magnetic insulators, nearly all with a U, the electronic permittivity was typically 17% above the measured one (17 crystals, whose mean errors ran from 5 to 40%), and the static one typically 15% off, mostly too high, and at worst by about 43% (19, many measured at room temperature)."}, "notes": ["The indices and the reflectance, at normal incidence, hold well below the gap and above the vibrations, and the polarisability is by Clausius and Mossotti's relation. A single permittivity is a mean over directions, and the single index and the reflectance follow from the mean electronic permittivity. The principal indices are listed lowest first, and the birefringence is their spread.", "Tensors have x along a and y in the plane of a and b, and a Born tensor is that of the atom at its site's listed position, with a row for each direction of the field. An element's sites are numbered in the structure's order.", "The listed frequencies are harmonic, at Γ and transverse, with each degenerate set given once. Stability away from Γ wasn't calculated.", "The static permittivity is for a cell that keeps its shape, so it leaves out any part from a piezoelectric strain.", "The remaining notes are on the crystal's structure and ground state.", "r²SCAN can make the volume of a compound of divalent Eu 5% too small.", "r²SCAN puts europium's filled 4f states too high, so the real gap may be much wider than r²SCAN's.", "r²SCAN can choose the wrong magnetic order, or give one to a crystal that really has none."], "caution": "Some of these results are doubtful; see the notes after them.", "structure": {"cell": {"a": 9.979, "b": 9.964, "c": 6.784}, "sites": [["Na", "4b", 0.25, 0.1871, 0], ["Eu", "4a", 0, 0, 0.449], ["As", "4b", 0.25, 0.2836, 0.4741], ["S", "4b", 0.25, 0.0892, 0.6277], ["S", "4b", 0.25, 0.4353, 0.7102], ["S", "8c", 0.0688, 0.2847, 0.2927]], "relaxed_in": "r²SCAN", "starting_structure": "a measured one from the Crystallography Open Database"}, "values": {"static_permittivity": 10.4, "electronic_permittivity": 5.73, "ionic_permittivity": 4.62, "refractive_index": 2.39, "principal_refractive_indices": [2.386, 2.397, 2.399], "birefringence": 0.013, "reflectance_below_the_gap": 0.169, "electronic_polarisability_Å3_per_formula_unit": 24.2, "static_permittivity_tensor": [[10.8, 0, 0], [0, 10.7, 0], [0, 0, 9.59]], "electronic_permittivity_tensor": [[5.74, 0, 0], [0, 5.69, 0], [0, 0, 5.75]], "born_charges_e": [{"site": "Na", "mean": 1.18, "tensor": [[1.04, 0, 0], [0, 1.08, -0.07], [0, 0.07, 1.41]]}, {"site": "Eu", "mean": 2.55, "tensor": [[2.92, 0.31, 0], [-0.04, 2.61, 0], [0, 0, 2.13]]}, {"site": "As", "mean": 2.78, "tensor": [[2.89, 0, 0], [0, 2.82, -0.16], [0, 0.7, 2.63]]}, {"site": "S1", "mean": -1.79, "tensor": [[-1.78, 0, 0], [0, -1.93, -0.24], [0, -0.39, -1.65]]}, {"site": "S2", "mean": -1.4, "tensor": [[-1.54, 0, 0], [0, -1.46, -0.04], [0, -0.24, -1.21]]}, {"site": "S3", "mean": -1.66, "tensor": [[-1.77, -0.12, -0.4], [-0.1, -1.57, 0.35], [-0.32, 0.2, -1.66]]}], "infrared_active_frequencies_cm-1": [51, 62, 66, 71, 84, 86, 106, 106, 108, 113, 137, 153, 154, 162, 175, 181, 195, 199, 209, 210, 214, 239, 260, 262, 353, 354, 384, 386, 394, 394, 395], "permittivity_that_each_adds": [0.58, 0.12, 0.01, 0.11, 0.48, 0.33, 0.44, 0.07, 0.42, 0.06, 0.05, 0.01, 0.01, 0.01, 0.13, 0.02, 0.02, 0.02, 0.01, 0.37, 0.09, 0.44, 0.35, 0.06, 0.01, 0.0, 0.0, 0.13, 0.12, 0.0, 0.17], "other_optical_frequencies_cm-1": [36, 47, 104, 143, 162, 218, 242, 414], "highest_polar_longitudinal_frequency_cm-1": 414}, "ground_state": {"method": "r²SCAN", "program": "dft", "energy_above_hull_meV_per_atom": 14, "magnetic_order": "antiferromagnetic"}, "notes_on_the_results": {"notes": ["In r²SCAN the gap is under 0.3 eV, so the crystal was relaxed again in PBEsol+U, with a U of 8.8 eV on Eu. These results are for that crystal, and the structure that is given is the one from which it began. The new cell is 1.6% smaller, and its gap on the k-mesh is 1.46 eV.", "The k-mesh may be coarse for the vibrations. It wasn't refined further, since a small error in their forces would change the static permittivity by under 4%.", "The least direct gap is only 1.46 eV in PBEsol+U, whose gaps are usually too narrow, so the electronic permittivity and the figures that grow with it may be too large. In our tests r²SCAN's ε∞ was 7% above measurement in GaAs, but 29% in Cu₂O, whose band edge has d states.", "Of the 4.62 that the ions add to the mean permittivity, 0.58 comes from the vibration at 51 cm⁻¹ (kinetic energy 40% Eu, 36% Na and 23% S), 0.48 from that at 84 cm⁻¹ (52% Eu, 31% S and 12% As) and 0.44 from that at 106 cm⁻¹ (35% S, 26% Eu, 20% Na and 18% As). The polar vibrations' mean frequency, weighted by what each adds and taken over inverse squares, is 95 cm⁻¹.", "The lowest optical vibration's kinetic energy is 46% Eu, 28% Na and 24% S, and the highest one's 62% S and 37% As.", "With so narrow a gap the electronic permittivity can be far off."]}, "run_times": {"this_property": ["PBEsol+U single point (28 atoms, 16 k-points, spin-polarised): 23 s on 4 vCPUs (AMD EPYC).", "PBEsol+U single point (28 atoms, 72 k-points, spin-polarised): 23 s on 16 vCPUs (AMD EPYC).", "PBEsol+U relaxation (28 atoms, 16 k-points, spin-polarised, 7 steps): 22 s on 16 vCPUs (AMD EPYC).", "PBEsol+U single point with band energies, 2 runs (28 atoms, 72 k-points, spin-polarised): 22 s (bands at 4 k-points) and 54 s (bands at 40 k-points) on 16 vCPUs (AMD EPYC).", "PBEsol+U DFPT Γ-point phonons, permittivity and Born charges with their ground state (28 atoms, 54 k-points, further k-points of its own for the field's response, spin-polarised): 4.9 min on 16 vCPUs (AMD EPYC).", "Together these used 1.9 vCPU-hours."]}}